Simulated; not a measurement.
{"material": "amorphous SiO₂/largely crystalline HfO₂ with an oxide layer of 75% Ce and 25% Gd", "family": "dipole layers between amorphous silica and largely crystalline hafnia", "design": {"dopant": "Ce", "codopant": "Gd", "share": 25}, "added_cations_1e14_per_cm2": {"Ce": 5.44, "Gd": 1.81}, "method": "Learned potentials made this structure. NEP89 quenched the two films, and PET-MAD relaxed them, and then, with every mass set to 25 u, melted the middle of the stack at 5000 K, held it at 3200 K for 4.5 ps, cooled it to 1400 K in 9 ps and then to 100 K, and relaxed it. r²SCAN in VASP at 420 eV (PAW, Γ point, dipole correction) then relaxed it for up to 12 steps, towards 0.12 eV/Å. Atoms tagged 0 stayed where the potentials put them, and those tagged 2 moved as one body. A threshold shift is the vacuum step of a blank, which is the same stack with a layer of HfO₂, less this stack's. The learned potential is poor for open 4f shells, so it melted Y in place of Gd, and only the DFT relaxation tells the two apart. There Gd is trivalent, with its 4f electrons held in the core, so their levels are left out of the gap. Our DFT code has no PAW file of Eu, Gd or Yb with 4f in the core, so VASP calculated these cells. The undoped ones are our DFT code's.", "check_against_measurements": "This method missed its check: for six elements, differences between mean shifts were 0.32 V off, where 0.25 was allowed and predicting no change gives 0.44. That supports a large change's direction, and not its size. The other quantities are unchecked. No measured shift was compared for Ce. Measured with Gd alone, in other stacks: about −0.35 V from a cap of unknown dose, though +0.11 V without the gate's silicon overlayer (Caraveo-Frescas et al., Applied Physics Letters, 2012).", "limits": "There is no silicon channel, gate metal or fixed charge, and the layer was put at the interface by hand. The potentials have no explicit long-range electrostatics. PET-MAD's energies favour large dipoles more than r²SCAN's do, so it probably exaggerates differences between layers. The slab's free faces can set its gap. The melt's height is fixed by an assumed volume for each oxide, which the added thickness mostly repeats.", "note": "This is one small glass. Its step scatters from glass to glass by 0.6 to 1.2 V, depending on the layer, so only the mean of many is a prediction. A state's shares are of its weight inside VASP's PAW spheres, and another division would give other shares.", "zero_of_the_shifts": "The blank only adds HfO₂ to HfO₂, which should shift nothing, yet its vacuum step lies 0.26 ± 0.05 V from that of the stack with no layer, for an unknown cause. So the zero of these shifts is unsure by about that much, and those from the blank were mostly more negative than the measured ones.", "threshold_shift_of_all_cells_V": {"mean": -0.508, "standard_error": 0.065, "cells": 121, "mean_from_the_stack_with_no_layer": -0.233}, "r2SCAN": {"vacuum_step_hafnia_less_silica_eV": -1.416, "slab_gap_eV": 1.454, "highest_filled_state_shares": {"Si": 0.0, "O": 0.92, "Hf": 0.04, "Gd": 0.02, "Ce": 0.03}, "lowest_empty_state_shares": {"Si": 0.0, "O": 0.02, "Hf": 0.0, "Gd": 0.0, "Ce": 0.98}, "threshold_shift_V": -0.124, "largest_force_left_eV_per_angstrom": 0.142, "dopants": {"Ce": {"effective_coordination_number": 5.38, "oxygen_bond_angstrom": 2.237, "share_of_its_oxygens_on_Si": 0.44, "share_of_its_oxygens_on_Hf": 0.36}, "Gd": {"effective_coordination_number": 5.98, "oxygen_bond_angstrom": 2.328, "share_of_its_oxygens_on_Si": 0.25, "share_of_its_oxygens_on_Hf": 0.5}}, "Si_O_Si_bridges": 43, "oxygens_on_one_Si": 10, "O_O_bonds": 0}, "structure_from_the_learned_potentials": {"cell_angstrom": [10.5, 10.5, 30.0], "elements": "Si O Si O O O O Si Si Si O Si Si O O O O O Si O O O Si Si O O Si O O Si Si O Si O O O O O Si O O Si O O O O O Si Si O O O O Si Si O O O O O O Si Si O O O O Si O Si O O O Hf Hf O Hf Hf O Hf Hf O O O O O O O O O Hf Hf Hf O O O O O O O Hf Hf Hf Hf O O O O Hf O O O Hf O O Hf O O O O O Hf O O O O O Hf O O O O Hf O Hf Hf Hf Hf O O O O O Hf O O Gd Gd O O O O O O O O Ce O Ce Ce O O Ce Ce O O Ce", "tags": "11111001000011011001110101010110000100111000010100101100000111001011101122211121121121111122211112121112121211111212221211212212111211111211122111111111111111111111111", "positions_angstrom": [[6.429, 6.902, 9.867], [0.402, 0.055, 12.544], [1.227, 3.549, 10.816], [3.887, 1.453, 12.971], [7.26, 0.281, 10.084], [4.228, 0.771, 6.235], [3.615, 0.023, 8.59], [10.149, 5.943, 10.309], [8.544, 1.323, 6.351], [1.654, 8.799, 6.855], [7.317, 7.693, 6.332], [6.32, 3.353, 6.387], [7.692, 4.481, 10.872], [7.075, 3.197, 10.155], [10.498, 6.438, 8.776], [6.642, 5.73, 11.008], [8.952, 4.907, 10.009], [3.289, 8.769, 6.686], [4.272, 9.977, 7.205], [6.913, 8.259, 10.544], [7.963, 2.503, 14.413], [8.083, 3.962, 12.354], [1.027, 1.058, 6.066], [5.673, 2.96, 9.403], [3.034, 5.487, 8.252], [4.816, 1.95, 10.35], [7.544, 6.204, 6.975], [7.609, 9.835, 12.628], [8.376, 9.32, 8.215], [4.933, 1.186, 11.801], [7.014, 3.054, 13.219], [3.107, 3.1, 7.361], [0.102, 6.146, 7.196], [7.594, 2.522, 5.802], [7.888, 10.376, 5.935], [0.36, 8.034, 13.672], [9.104, 5.886, 6.668], [1.35, 9.315, 8.397], [0.371, 0.799, 11.12], [9.8, 0.12, 10.119], [0.78, 5.085, 11.05], [2.081, 4.222, 7.896], [1.308, 1.248, 7.672], [0.946, 4.78, 6.889], [2.177, 1.953, 5.288], [0.124, 2.404, 11.22], [8.712, 1.345, 7.995], [6.793, 9.715, 11.252], [7.343, 9.203, 6.935], [6.665, 4.953, 6.394], [5.233, 10.121, 11.517], [1.139, 9.95, 5.808], [2.969, 5.294, 14.131], [3.982, 5.704, 9.537], [8.544, 0.18, 9.119], [5.803, 9.532, 7.327], [6.145, 2.661, 7.866], [0.892, 7.412, 6.547], [7.179, 6.339, 8.554], [6.009, 4.18, 13.788], [1.453, 3.524, 9.209], [0.375, 9.683, 13.921], [2.012, 0.276, 8.783], [4.918, 3.121, 5.55], [3.424, 5.858, 11.026], [10.025, 1.533, 5.706], [1.792, 0.646, 10.326], [9.884, 6.794, 13.207], [4.868, 4.341, 9.489], [3.613, 2.255, 6.061], [4.906, 7.02, 9.341], [7.36, 9.283, 16.42], [2.09, 9.663, 22.863], [9.096, 7.991, 23.993], [0.357, 5.555, 22.385], [7.326, 3.836, 17.055], [9.105, 2.681, 21.769], [9.046, 2.696, 17.843], [9.106, 4.565, 22.89], [3.907, 5.562, 18.353], [5.615, 7.948, 20.282], [7.347, 6.746, 24.121], [0.326, 6.35, 20.437], [7.323, 1.107, 21.57], [5.594, 1.599, 23.567], [3.87, 8.941, 20.667], [9.049, 7.136, 18.5], [3.848, 1.288, 17.786], [3.769, 6.692, 16.642], [5.597, 1.846, 19.696], [3.837, 0.264, 23.4], [7.338, 0.263, 23.412], [5.594, 8.0, 23.987], [8.538, 6.944, 14.147], [3.845, 3.641, 21.346], [3.789, 9.444, 16.604], [2.121, 9.829, 19.059], [3.849, 9.186, 24.703], [1.747, 4.465, 18.191], [9.097, 1.595, 23.583], [0.351, 0.386, 19.586], [2.253, 2.535, 17.71], [3.89, 0.335, 19.62], [3.857, 5.558, 22.383], [3.824, 6.268, 20.38], [2.096, 1.599, 23.565], [7.357, 3.652, 21.358], [2.085, 7.092, 22.186], [7.306, 5.564, 18.44], [3.893, 1.08, 21.559], [5.587, 1.624, 15.78], [7.476, 1.401, 17.829], [2.103, 2.66, 21.751], [5.607, 4.572, 22.88], [5.621, 9.795, 19.062], [0.336, 0.261, 23.41], [5.587, 7.091, 22.181], [3.846, 6.744, 24.124], [0.188, 9.151, 17.196], [0.342, 9.181, 24.712], [9.496, 9.942, 14.768], [7.32, 0.379, 19.633], [7.336, 9.184, 24.712], [1.735, 9.891, 14.793], [2.106, 4.569, 22.882], [0.347, 6.74, 24.13], [2.158, 1.852, 19.793], [7.362, 5.556, 22.383], [0.364, 3.653, 21.352], [9.072, 9.906, 19.228], [2.047, 7.048, 18.596], [5.596, 9.664, 22.851], [5.623, 2.568, 17.592], [0.362, 8.971, 20.667], [0.251, 5.773, 18.489], [9.074, 8.039, 20.321], [5.601, 2.673, 21.73], [2.093, 7.995, 23.992], [7.394, 6.414, 16.52], [7.351, 6.341, 20.415], [0.354, 1.08, 21.552], [9.1, 7.088, 22.185], [9.09, 9.659, 22.866], [2.105, 8.006, 20.346], [6.353, 1.783, 12.493], [9.143, 4.515, 18.797], [3.623, 0.786, 15.055], [1.296, 4.6, 15.299], [3.954, 3.794, 17.324], [2.139, 2.5, 15.725], [5.665, 4.524, 18.864], [5.46, 9.558, 14.634], [10.368, 5.337, 13.794], [5.622, 7.05, 18.463], [9.841, 3.813, 16.21], [7.314, 8.959, 20.707], [9.127, 8.112, 16.274], [0.422, 6.452, 16.52], [7.221, 0.249, 14.601], [5.488, 8.152, 16.332], [2.501, 3.316, 11.741], [9.7, 6.922, 11.557], [2.021, 8.357, 16.692], [3.965, 4.542, 12.639], [0.328, 1.642, 17.873], [9.094, 1.932, 19.818], [8.265, 4.78, 15.11]]}, "structure_after_r2SCAN": {"cell_angstrom": [10.5, 10.5, 30.0], "elements": "Si O Si O O O O Si Si Si O Si Si O O O O O Si O O O Si Si O O Si O O Si Si O Si O O O O O Si O O Si O O O O O Si Si O O O O Si Si O O O O O O Si Si O O O O Si O Si O O O Hf Hf O Hf Hf O Hf Hf O O O O O O O O O Hf Hf Hf O O O O O O O Hf Hf Hf Hf O O O O Hf O O O Hf O O Hf O O O O O Hf O O O O O Hf O O O O Hf O Hf Hf Hf Hf O O O O O Hf O O Gd Gd O O O O O O O O Ce O Ce Ce O O Ce Ce O O Ce", "tags": "11111001000011011001110101010110000100111000010100101100000111001011101122211121121121111122211112121112121211111212221211212212111211111211122111111111111111111111111", "positions_angstrom": [[6.418, 6.92, 9.855], [0.354, 0.182, 12.516], [1.137, 3.587, 10.798], [3.908, 1.556, 12.915], [7.252, 0.313, 10.068], [4.228, 0.771, 6.235], [3.615, 0.023, 8.59], [10.131, 5.998, 10.292], [8.544, 1.323, 6.351], [1.654, 8.799, 6.855], [7.317, 7.693, 6.332], [6.32, 3.353, 6.387], [7.687, 4.515, 10.854], [7.07, 3.222, 10.16], [10.498, 6.438, 8.776], [6.639, 5.759, 11.007], [8.941, 4.954, 10.002], [3.289, 8.769, 6.686], [4.272, 9.977, 7.205], [6.905, 8.283, 10.515], [7.975, 2.488, 14.342], [8.094, 4.012, 12.34], [1.027, 1.058, 6.066], [5.682, 2.993, 9.382], [3.034, 5.487, 8.252], [4.785, 2.01, 10.32], [7.544, 6.204, 6.975], [7.583, 9.859, 12.594], [8.376, 9.32, 8.215], [4.928, 1.216, 11.746], [7.027, 3.07, 13.176], [3.107, 3.1, 7.361], [0.102, 6.146, 7.196], [7.594, 2.522, 5.802], [7.888, 10.376, 5.935], [0.294, 8.169, 13.617], [9.104, 5.886, 6.668], [1.35, 9.315, 8.397], [0.331, 0.858, 11.064], [9.801, 0.08, 10.103], [0.731, 5.126, 11.058], [2.081, 4.222, 7.896], [1.308, 1.248, 7.672], [0.946, 4.78, 6.889], [2.177, 1.953, 5.288], [-0.003, 2.447, 11.11], [8.712, 1.345, 7.995], [6.775, 9.735, 11.217], [7.343, 9.203, 6.935], [6.665, 4.953, 6.394], [5.212, 10.153, 11.465], [1.139, 9.95, 5.808], [2.992, 5.281, 13.996], [3.977, 5.712, 9.53], [8.544, 0.18, 9.119], [5.803, 9.532, 7.327], [6.145, 2.661, 7.866], [0.892, 7.412, 6.547], [7.179, 6.339, 8.554], [6.052, 4.215, 13.771], [1.449, 3.551, 9.214], [0.31, 9.817, 13.873], [2.012, 0.276, 8.783], [4.918, 3.121, 5.55], [3.399, 5.767, 11.014], [10.025, 1.533, 5.706], [1.771, 0.688, 10.314], [9.815, 6.948, 13.113], [4.913, 4.389, 9.44], [3.613, 2.255, 6.061], [4.884, 7.045, 9.366], [7.239, 9.338, 16.278], [2.027, 9.748, 22.587], [9.033, 8.077, 23.717], [0.294, 5.64, 22.109], [7.257, 3.935, 16.871], [9.039, 2.777, 21.518], [8.98, 2.79, 17.623], [9.042, 4.651, 22.614], [3.9, 5.698, 18.14], [5.564, 8.066, 20.039], [7.283, 6.832, 23.845], [0.282, 6.441, 20.189], [7.256, 1.212, 21.313], [5.531, 1.685, 23.291], [3.805, 9.014, 20.412], [8.975, 7.229, 18.295], [3.782, 1.36, 17.53], [3.702, 6.708, 16.381], [5.534, 1.964, 19.445], [3.774, 0.349, 23.124], [7.275, 0.349, 23.136], [5.53, 8.085, 23.71], [8.442, 7.104, 14.002], [3.779, 3.726, 21.097], [3.773, 9.42, 16.495], [2.063, 9.931, 18.862], [3.785, 9.271, 24.427], [1.484, 4.504, 17.736], [9.033, 1.681, 23.307], [0.283, 0.458, 19.335], [2.159, 2.603, 17.516], [3.828, 0.412, 19.368], [3.793, 5.644, 22.107], [3.764, 6.345, 20.128], [2.032, 1.685, 23.289], [7.293, 3.751, 21.102], [2.022, 7.178, 21.91], [7.262, 5.654, 18.225], [3.829, 1.166, 21.293], [5.566, 1.773, 15.6], [7.415, 1.496, 17.596], [2.039, 2.75, 21.503], [5.544, 4.658, 22.604], [5.564, 9.912, 18.886], [0.272, 0.347, 23.134], [5.524, 7.177, 21.905], [3.783, 6.83, 23.848], [0.188, 9.193, 17.069], [0.279, 9.267, 24.436], [9.442, 10.081, 14.727], [7.258, 0.481, 19.39], [7.272, 9.27, 24.436], [1.683, 9.985, 14.721], [2.042, 4.655, 22.606], [0.284, 6.826, 23.854], [2.09, 1.955, 19.547], [7.298, 5.641, 22.107], [0.301, 3.742, 21.098], [8.998, 10.007, 18.995], [2.017, 7.079, 18.363], [5.532, 9.75, 22.575], [5.563, 2.706, 17.419], [0.295, 9.059, 20.407], [0.168, 5.886, 18.257], [9.004, 8.157, 20.094], [5.538, 2.768, 21.48], [2.029, 8.08, 23.716], [7.348, 6.502, 16.33], [7.278, 6.448, 20.163], [0.285, 1.166, 21.287], [9.036, 7.174, 21.909], [9.027, 9.744, 22.59], [2.04, 8.1, 20.092], [6.352, 1.833, 12.415], [9.081, 4.623, 18.553], [3.592, 0.823, 15.014], [1.288, 4.667, 15.189], [3.838, 3.881, 17.232], [2.089, 2.552, 15.543], [5.622, 4.631, 18.642], [5.364, 9.64, 14.47], [10.285, 5.492, 13.699], [5.539, 7.145, 18.216], [9.742, 3.878, 15.984], [7.256, 9.064, 20.476], [9.06, 8.24, 16.152], [0.288, 6.58, 16.307], [7.164, 0.344, 14.534], [5.43, 8.134, 16.028], [2.341, 3.272, 11.789], [9.689, 7.053, 11.469], [1.976, 8.377, 16.447], [3.949, 4.379, 12.562], [0.24, 1.707, 17.646], [9.017, 2.04, 19.576], [8.229, 4.911, 14.925]]}, "run_times": ["melt and quench of 2 cells with the learned potential PET-MAD, 64 runs (167 atoms): 2,707 to 6,148 s each on 4 vCPUs (AMD EPYC, Intel Xeon).", "r²SCAN relaxation in VASP, 127 runs (167 atoms): 1,610 to 22,745 s each on 16 vCPUs (AMD EPYC, Intel Xeon).", "HSE06 single point in VASP, 4 runs (167 atoms): 1,684 to 2,945 s each on 16 vCPUs (AMD EPYC, Intel Xeon).", "r²SCAN relaxation in VASP, with no result as it passed its time limit: 24,004 s on 16 vCPUs (Intel Xeon)."]}